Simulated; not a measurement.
{"formula": "Na5RhO4", "space_group": "C2/m", "property": "effective masses", "method": {"name": "r²SCAN without spin–orbit coupling or phonons, as the bare bands' conductivity masses, averaged over each edge's carriers at 300 K", "program": "The DFT code and BoltzTraP2 26.3.1"}, "notes": ["A carrier's mass is the harmonic mean over directions.", "The distance to the next band is the least at one k-point, among the states within 0.1 eV of the edge.", "The masses are averaged over magnetic domains.", "The moments are held in their order, which a real crystal may have lost at 300 K. Another order, even of nearly the same energy, can halve or double a heavy mass.", "Values are capped at 50 mₑ. A heavier mass is only rough, and the interpolation's noise can make it far too light.", "The remaining notes are on the crystal's structure and ground state.", "r²SCAN can choose the wrong magnetic order, or give one to a crystal that really has none."], "caution": "Some of these results are doubtful; see the notes after them.", "structure": {"cell": {"a": 5.465, "b": 10.009, "c": 5.497, "beta": 109.15}, "sites": [["Na", "2a", 0, 0, 0], ["Na", "4g", 0, 0.3008, 0], ["Na", "4h", 0, 0.1852, 0.5], ["Rh", "2d", 0, 0.5, 0.5], ["O", "8j", 0.2188, 0.3622, 0.729]], "relaxed_in": "r²SCAN", "starting_structure": "a calculated one, made by putting other elements into a structure from the Materials Project or the Crystallography Open Database and relaxing it with the learned potential PET-OMat"}, "values": {"electron_mass_mₑ": 24, "electron_masses_by_direction_mₑ": {"along b": 14, "at 19° from c": 26, "at 19° from the normal to the bc plane": "over 50"}, "electron_density_of_states_mass_mₑ": 15, "effective_density_of_conduction_states_at_300_K_per_cm3": 1.5e+21, "distance_to_the_next_conduction_band_of_its_spin_eV": 0.11, "hole_mass_mₑ": 14, "hole_masses_by_direction_mₑ": {"along b": 8.6, "at 3° from c": 15, "at 3° from the normal to the bc plane": 32}, "hole_density_of_states_mass_mₑ": 11, "effective_density_of_valence_states_at_300_K_per_cm3": 8.9e+20, "distance_to_the_next_valence_band_of_its_spin_eV": 0.59}, "ground_state": {"method": "r²SCAN", "program": "dft", "energy_above_hull_meV_per_atom": 27, "magnetic_order": "antiferromagnetic"}, "notes_on_the_results": {"notes": ["Electrons: 14.3 mₑ along b, 25.9 at 19° from c and 57 at 19° from the normal to the bc plane, with a harmonic mean of 23.8. Their density-of-states mass, with all bands and valleys, is 15.0 mₑ. At the edge's own wavevector, the next band of its spin lies 0.28 eV higher. Among the states within 0.1 eV of the edge, that vertical distance falls to about 0.11 eV.", "The gap of these bands, 0.46 eV, is well under HSE06's, 1.84, but HSE06 can overstate the gaps of such compounds, so either may be the nearer.", "The real crystal may be a metal, without these band edges.", "The magnetic cell is twice as large as the crystal's primitive cell. That folds the bands, so the next band can be the same one, brought from another wavevector.", "The remaining notes are on the crystal's structure and ground state.", "Without a U, the gap in r²SCAN of a compound with moments on an open d shell can be several times too narrow.", "The ground state leaves out spin–orbit coupling, which is strong on Rh, and can change or remove the moments, and with them the order and any gap."], "on_the_method": {"known_error": "We have no test on magnets or on bands as narrow as its electrons' and holes', whose masses depend strongly on the functional, and whose real carriers often hop as small polarons."}}, "run_times": {"this_property": ["r²SCAN single point with band energies, 4 runs (20 atoms, 144 k-points, spin-polarised): from 15 s (bands at 109 k-points) to 32 s (bands at 320 k-points) on 16 vCPUs, summing to 1.8 min.", "BoltzTraP2, band interpolation and Boltzmann transport (20 atoms, 6 bands, 175 irreducible k-points): 3 s on 4 vCPUs (AMD EPYC).", "Together these used 28 vCPU-minutes."]}}